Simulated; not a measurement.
{"formula": "Cu2ZnF8", "space_group": "P2_1/c", "property": "electric field gradients and quadrupole couplings", "method": {"name": "r²SCAN", "program": "dft", "known_error": "In our tests on 74 crystals, 83 quadrupole couplings of various elements lay typically 10% from the measured ones, and within 25% four times in five, though small ones can be far off."}, "notes": ["The gradients are for atoms at rest. Vzz is the tensor's principal value of largest size. A coupling is the size of eQVzz/h, for the isotope's tabulated quadrupole moment Q (Stone, IAEA, INDC(NDS)-0833, 2021). A site's number counts its element's sites in the structure's order.", "The remaining notes are on the crystal's structure and ground state.", "In our tests on oxides and fluorides of Cu or Ag that is beyond divalent, the gap in r²SCAN was typically 45 to 65% narrower than HSE06's, which may itself be too wide."], "caution": "Some of these results are doubtful; see the notes after them.", "values": {"sites": {"Cu": {"Vzz_1e21_V_per_m2": -25.8, "asymmetry": 0.04, "Vzz_axis": "at 90° to its shortest bond (to F)", "isotope": "63Cu", "quadrupole_coupling_size_MHz": 137, "highest_NQR_line_MHz": 68.5}, "Zn": {"Vzz_1e21_V_per_m2": -1.94, "asymmetry": 0.85, "isotope": "67Zn", "quadrupole_coupling_size_MHz": 5.71, "highest_NQR_line_MHz": 1.55}, "F1": {"Vzz_1e21_V_per_m2": 21.1, "asymmetry": 0.22}, "F2": {"Vzz_1e21_V_per_m2": 20.5, "asymmetry": 0.34}, "F3": {"Vzz_1e21_V_per_m2": 21.4, "asymmetry": 0.2}, "F4": {"Vzz_1e21_V_per_m2": 21.8, "asymmetry": 0.3}}}, "structure": {"cell": {"a": 5.303, "b": 4.926, "c": 10.636, "beta": 108.76}, "sites": [["Cu", "4e", 0.3719, 0.2404, 0.3148], ["Zn", "2a", 0, 0, 0], ["F", "4e", 0.0859, 0.2029, 0.1736], ["F", "4e", 0.1715, 0.2224, 0.4193], ["F", "4e", 0.3413, 0.7154, 0.5452], ["F", "4e", 0.4293, 0.7493, 0.2884]], "relaxed_in": "r²SCAN", "starting_structure": "a guess, made by putting other elements into another crystal's structure, and relaxing or resizing it with learned potentials"}, "ground_state": {"method": "r²SCAN", "program": "dft", "energy_above_hull_meV_per_atom": 94, "magnetic_order": "none"}, "notes_on_the_results": {"notes": ["Among the atoms of Cu, Vzz lies along 2 different directions.", "By Löwdin's projections, Cu's d orbitals hold 8.95 electrons, and dxy + dx²−y² − (dxz + dyz)/2 − dz² is −0.91, with z along the axis of Vzz. These counts move charge from anions to cations, so they compare only between sites with like neighbours, and to about 0.03 electron. A positive imbalance makes Vzz more positive, but uneven p orbitals, which aren't counted, often outweigh it.", "Where the asymmetry is near 1, Vzz's sign and axis say little."]}, "run_times": {"this_property": ["r²SCAN single point with electric field gradients (22 atoms, 144 k-points): 11 s on 16 vCPUs (AMD EPYC).", "r²SCAN single point (22 atoms, 144 k-points): 12 s on 16 vCPUs (AMD EPYC).", "Together these used 6.1 vCPU-minutes."]}}